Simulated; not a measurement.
{"formula": "CuUCl6", "space_group": "Cm", "property": "band gap", "method": {"name": "HSE06, without phonons or spin–orbit coupling", "program": "dft", "known_error": "We have no test on such magnets, and in our tests on four magnetic dioxides of actinides HSE06 missed the measured gap by 0.3 eV on average."}, "notes": ["Whether the gap is direct is judged in the zone of the magnetic cell, which is twice as large as the crystal's primitive cell and folds its bands.", "Spin–orbit coupling, which is left out, splits a partly filled f shell, and may change this gap markedly.", "The remaining notes are on the crystal's structure and ground state.", "r²SCAN binds monovalent Cu in halides too weakly against divalent Cu and the metal, by 0.3 to 0.5 eV for each Cu atom in our tests against measurement. So it makes the real CuCl, CuBr and CuI unstable, and halides with less Cu too stable.", "A partly filled 5f shell has several states in r²SCAN, and a calculation can end in one that is up to 0.1 eV per atom above the lowest, with another gap and another ranking of the magnetic orders. In our tests against measurement, r²SCAN bound uranium's fluorides and chlorides too strongly, by 0.06 to 0.24 eV per atom, and most at its highest valences.", "The ground state's moments on uranium are the spins alone, without the orbital moments that spin–orbit coupling brings. The real moments on uranium, and their order, may be quite different, or they may vanish.", "r²SCAN puts the filled 5f levels of uranium too high and the empty ones too low, so the real gap may be much wider than r²SCAN's, as it was by 1.5 to 2 eV in our tests of three dioxides.", "r²SCAN+rVV10 can choose the wrong magnetic order, or give one to a crystal that really has none."], "caution": "The crystal's structure or ground state is in some doubt; see the notes after the results.", "values": {"band_gap_eV": 2.54, "gap_type": "indirect, but nearly direct", "least_direct_gap_eV": 2.55, "band_gap_with_spin_orbit_eV": null}, "structure": {"cell": {"a": 6.331, "b": 10.976, "c": 6.046, "beta": 92.71}, "sites": [["Cu", "2a", 0, 0, 0], ["U", "2a", 0.3158, 0, 0.6007], ["Cl", "2a", -0.0379, 0, 0.3662], ["Cl", "2a", 0.6426, 0, 0.8651], ["Cl", "4b", -0.0416, 0.3381, 0.3639], ["Cl", "4b", 0.1493, 0.1638, 0.8481]], "relaxed_in": "r²SCAN+rVV10", "starting_structure": "a guess, made by putting other elements into another crystal's structure, and relaxing or resizing it with learned potentials"}, "ground_state": {"method": "r²SCAN+rVV10", "program": "dft", "energy_above_hull_meV_per_atom": 1, "band_gap_eV": 1.3, "band_gap_with_spin_orbit_eV": 1.12, "magnetic_order": "antiferromagnetic", "kind_of_order_is_decided_in_this_method": false}, "notes_on_the_results": {"notes": ["HSE06 with spin–orbit coupling isn't set up here for magnets. The change that the coupling makes in r²SCAN+rVV10 would leave a gap of 2.36 eV, but what it does to this partly filled shell there needn't hold in HSE06.", "The remaining notes are on the crystal's structure and ground state.", "The crystal's relaxation moved far from the starting structure.", "The magnetic order is undecided, since the lowest states are too close to rank with confidence.", "The gap depends on the order: in r²SCAN+rVV10 and on the same k-points, another state, with a net moment of 1.0 μB per formula unit, has a gap that is 0.10 eV narrower."]}, "run_times": {"this_property": ["HSE06 single point with band energies, 2 runs (16 atoms, 24 k-points, bands at 6 k-points, spin-polarised): 6.0 to 18 min each on 16 vCPUs.", "PBEsol+U single point, 2 runs (16 atoms, 12 k-points, spin-polarised): 17 to 30 s each on 4 vCPUs (Intel Xeon).", "PBEsol+U search for the lowest filling of the orbitals (16 atoms, 12 k-points, spin-polarised, light settings): 3.2 min on 4 vCPUs (Intel Xeon).", "Together these used 6.8 vCPU-hours."]}}